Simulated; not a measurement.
{"step": "Mo(C6H6)2(NH3)* → Mo(C6H6)2* + NH3*", "abbreviations": {"C6H6": "benzene, C6H6"}, "face": "β-Mo₂N(001)", "about": "Part of a network of reactions for the thermal atomic layer deposition of Mo2N on itself. The slab was cut from the crystal at rev-vdW-DF2's lattice (a = 4.244, c = 7.987 Å), and is 10.3 Å thick, with its lowest 67% of atoms held and Mo and N outermost. In rev-vdW-DF2 it had the lowest surface energy of 12 endings with the film's own formula, of 8 low-index faces that aren't polar, each in its smallest cell. In rev-vdW-DF2's tests of this slab with Cl, CO and an adatom, a finer k-mesh than the energies' moved an energy of adsorption by up to 0.03 eV (1.3%), a wider cell (where the site was the same) by 0.01 eV (0.4%), and more held layers by 0.01 eV (0.6%), where the percentages are of those energies' mean size. In rev-vdW-DF2 3.5% of the bulk crystal's phonon modes are imaginary, down to 125i cm⁻¹, so it may distort, though this slab didn't. By that functional's static energies this ending would take up more N wherever the film is stable, so a lone fragment here binds to a face that would probably be partly covered. Vibrations are taken on a rigid slab, so by the reduced mass the stretch of a bond to one of its N, other than H's, can be a quarter or more too low. The film is taken to be this form of the crystal, though it may grow in another, or be amorphous.", "method": "Plane-wave PAW DFT in our DFT code. rev-vdW-DF2 made the structures and vibrations, from starts that learned potentials proposed, and r²SCAN+rVV10, optB88-vdW and RPBE are single points on those structures. optB88-vdW is close kin to rev-vdW-DF2, so their agreement shows little, and RPBE has no dispersion, so it binds large fragments too weakly. A star marks what is adsorbed. Each fragment is alone in its cell on a clean face, where a film that grows is crowded and rough. Energies are electronic, with no zero-point energy unless they say so. The slab is Mo108N54, with its lowest 108 atoms held, in a cell of 1.62 nm² by 27.5 Å, with a dipole correction. Its k-mesh is 2×2 shifted for structures and 2×2 shifted for energies, which are extrapolated from a Gaussian smearing of 0.2 eV. Each energy had a search for lower electronic states. rev-vdW-DF2's also tested for a magnet, and the other methods have spin only where it found one. Wavenumbers are with the slab held still, so by the reduced mass the stretch of a bond to one of its atoms is too low, by up to about half where that atom is much the lighter. Reactants and products are each at their lowest found, and apart, from runs that aren't among those timed here. For a metal complex that any cycle doses, a whole silane, H2, O2, O3 and N2O, that is only among the forms in which it lands from the gas. Atoms count as bonded within 1.22 times the sum of their covalent radii plus 0.1 Å, and hollows of different stacking aren't told apart.", "search": "The learned potential PET-MAD began 18 scans and 40 guesses with the bonds half made, and refined the lowest, which it also tried at 24 other places. Another learned potential climbed from 32 copies of the lowest tops. DFT tried 1 of the lowest paths, and a lower one may exist. Moves between sites and conformers are taken to be faster than the step. One calculator jumped between all these structures, which is the likely cause of any warning on its trajectory's energy.", "known_errors": ["Against 15 barriers of small molecules on Ru, Rh, Ir and NiAl, derived from measurements (three are those of functionals that match molecular beams, one of them RPBE), the mean absolute error was 0.41 eV (46% of the mean size) in rev-vdW-DF2, 0.50 (55%) in r²SCAN+rVV10, 0.35 (39%) in optB88-vdW and 0.16 (18%) in RPBE. On average rev-vdW-DF2 put the 7 from the gas 0.56 eV (77%) too low, the 5 splittings on the surface 0.29 eV (31%) too low and the 3 recombinations 0.28 eV (22%) too high. In rev-vdW-DF2, 29 differences between them of over 0.2 eV (0.87 on average) were 58% off, and 86% had the right sign. So rev-vdW-DF2 missed our pass mark (0.2 eV and 25%, with differences under 50% off and 85% right in sign). RPBE met it. Trends between faces are barely tested. No measured case had a halogen, a precursor or a large ligand, or was on Mo or a silicide.", "In all 26 whole reactions that were checked against tabulated enthalpies (of metal halides, carbonyls and RuO₄), all four methods put the way from the gaseous precursor to the film too far uphill, by a mean 1.6 to 1.9 eV a molecule (47% to 57% of the mean size). Their spread doesn't show this error, and how it's shared among the steps is unknown.", "A random 162 steps were searched again on PET-MAD alone, about three times as hard and from another seed. In rev-vdW-DF2 its top was over 0.1 eV lower (about 14% of a typical barrier) in 24, and that much higher in 11. Only 10 of the lower ones were converged saddles that lead to the products, and those were at most 0.5 eV lower.", "As a test of the program alone, VASP made r²SCAN+rVV10 single points on the same structures for 1099 steps of smaller fragments without spin. Its barriers differed from our DFT code's by a mean 0.004 eV (0.6% of their mean size), and by at most 0.03."], "outcome": "On the lowest proposed path DFT found no saddle, and its start relaxed straight to the products. The top is no stationary point: DFT relaxed it with its reacting coordinates held where PET-MAD's path was highest, and with springs on any other bond within the adsorbate that was about to part.", "top_above_the_reactants_eV": {"rev-vdW-DF2": 0.76, "r²SCAN+rVV10": 0.76, "optB88-vdW": 0.79, "RPBE": 0.87, "range": "0.11 eV, 14% of their mean size (0.03 eV without RPBE)"}, "reaction_energy_eV": {"rev-vdW-DF2": 2.17, "r²SCAN+rVV10": 2.44, "optB88-vdW": 2.17, "RPBE": 0.94, "range": "1.50 eV, 78% of their mean size (0.27 eV without RPBE)", "signs": "agree"}, "rates": {"about": "By transition-state theory, at kT/h over the highest in free energy of the top and the two sides, with no tunnelling, diffusion or count of equivalent paths. Where two fragments meet, a constant is per site, and is to be multiplied by both coverages. The adsorbate's atoms vibrate harmonically on a rigid slab, with imaginary modes and those under 50 cm⁻¹ raised to that, which understates the entropy of what is loosely bound.", "°C": [200, 300, 400], "forward": {"rev-vdW-DF2_zero_point_change_to_the_top_eV": -0.1, "rev-vdW-DF2_prefactor_over_the_top_at_300_°C_per_s": "1.1e+13", "log10_rate_constant_per_s": {"rev-vdW-DF2": [-8.9, -4.7, -1.7], "r²SCAN+rVV10": [-11.8, -7.0, -3.7], "optB88-vdW": [-9.0, -4.7, -1.7], "RPBE": [4.1, 6.1, 7.3], "range": [15.9, 13.1, 11.0], "range_without_RPBE": [2.9, 2.3, 2.0]}}, "backward": {"rev-vdW-DF2_zero_point_change_to_the_top_eV": -0.16, "rev-vdW-DF2_prefactor_over_the_top_at_300_°C_per_s": "1.3e+11", "log10_rate_constant_per_s": {"rev-vdW-DF2": [13.0, 13.1, 13.1], "r²SCAN+rVV10": [13.0, 13.1, 13.1], "optB88-vdW": [13.0, 13.1, 13.1], "RPBE": [13.0, 13.1, 12.9], "range": [0.0, 0.0, 0.2], "range_without_RPBE": [0.0, 0.0, 0.0]}}}, "in_rev-vdW-DF2": {"apart": {"Mo(C6H6)2(NH3)*": "Mo to 4 Mo and 1 N; C to 1 Mo (×8); C to 2 Mo (×2); H to 1 Mo (×2)", "Mo(C6H6)2*": "C to 1 Mo (×2); C to 2 Mo (×2); H to 1 Mo (×2)", "NH3*": "N to 1 Mo"}, "along_the_path": {"top": {"eV_against_the_top_on_the_structures_mesh": 0.0, "parting_Mo1–N26_Å": 3.53, "bonded": "Mo to 4 Mo and 1 N; C to 1 Mo (×8); C to 2 Mo (×2); H to 1 Mo (×2); N to 1 Mo"}, "after": {"eV_against_the_top_on_the_structures_mesh": -0.4, "parting_Mo1–N26_Å": 2.99, "bonded": "Mo to 4 Mo and 1 N; C to 1 Mo (×8); C to 2 Mo (×2); H to 1 Mo (×2); N to 1 Mo"}}, "at_the_top": {"bonds_to_the_slab_Å": {"Mo1–N(s)": [1.97], "Mo1–Mo(s)": [2.56, 2.65, 2.86, 2.97], "C2–Mo(s)": [2.22], "C4–Mo(s)": [2.47], "C6–Mo(s)": [2.48], "C8–Mo(s)": [2.26], "C10–Mo(s)": [2.5], "C12–Mo(s)": [2.47], "C16–Mo(s)": [2.4], "C18–Mo(s)": [2.28, 2.41], "H19–Mo(s)": [2.08], "C20–Mo(s)": [2.32, 2.34], "H21–Mo(s)": [2.1], "C22–Mo(s)": [2.31], "N26–Mo(s)": [2.56]}, "own_bonds_Å": {"Mo1–C2": 2.44, "Mo1–H3": 2.03, "C2–H3": 1.16, "C2–C4": 1.5, "C4–C6": 1.41, "C6–C8": 1.47, "C8–C10": 1.47, "C2–C12": 1.49, "C10–C12": 1.41, "Mo1–C14": 2.27, "Mo1–C16": 2.53, "C14–C16": 1.45, "C16–C18": 1.48, "C18–H19": 1.15, "C18–C20": 1.48, "C20–H21": 1.14, "C20–C22": 1.47, "Mo1–C24": 2.37, "C14–C24": 1.41, "C22–C24": 1.46}, "bader_charge_e": -1.52, "bader_charges_e": {"Mo1": 0.73, "C2": -0.26, "C4": -0.16, "C6": -0.15, "C8": -0.18, "C10": -0.15, "C12": -0.16, "C14": -0.17, "C16": -0.21, "C18": -0.26, "C20": -0.27, "C22": -0.17, "C24": -0.16, "N26": -1.1}, "work_function_eV": {"clean": 4.16, "with_it": 3.43}, "d_band_centre_of_the_bonded_atoms_when_clean_eV": -0.32, "largest_move_of_a_slab_atom_Å": 0.42, "wavenumbers_cm-1": "242i 90 113 121 124 135 164 168 175 193 208 226 247 261 267 283 301 310 337 345 396 441 485 488 499 537 553 558 572 597 611 685 693 714 722 736 787 810 814 819 832 839 875 890 894 927 940 956 972 1010 1031 1035 1080 1093 1112 1118 1124 1173 1202 1213 1247 1279 1310 1325 1333 1349 1365 1375 1430 1439 1524 1536 2344 2436 2497 2985 3000 3013 3043 3050 3055 3062 3068 3075 3078 3336 3436", "structure_Å": "Mo1 0.00 0.00 1.51; C2 -0.09 2.41 1.87; H3 -0.09 1.62 2.72; C4 -1.36 3.19 1.96; H5 -2.23 2.67 2.36; C6 -1.36 4.61 1.97; H7 -2.25 5.12 2.35; C8 -0.12 5.39 1.86; H9 -0.12 6.35 2.38; C10 1.14 4.63 1.98; H11 2.02 5.17 2.33; C12 1.17 3.22 1.98; H13 2.05 2.71 2.37; C14 1.22 -0.75 3.27; H15 1.28 -0.08 4.13; C16 2.29 -0.75 2.29; H17 3.14 -0.09 2.50; C18 2.59 -1.99 1.53; H19 3.67 -2.34 1.73; C20 1.57 -3.06 1.55; H21 1.95 -4.11 1.81; C22 0.29 -2.80 2.21; H23 -0.33 -3.67 2.43; C24 0.18 -1.69 3.16; H25 -0.57 -1.76 3.95; N26 -3.12 -1.58 2.01; H27 -3.93 -1.17 2.48; H28 -2.25 -1.10 2.35; H29 -3.02 -2.57 2.24; Mo(s) -0.12 1.84 -0.27; Mo(s) 0.01 -2.52 -0.07; N(s) -0.13 -0.40 -0.41; Mo(s) -2.31 -0.41 -0.12; Mo(s) 2.06 -0.48 -0.09; Mo(s) -2.29 3.90 -0.22; Mo(s) -0.12 5.97 -0.32; Mo(s) 2.06 3.90 -0.23; Mo(s) 4.07 -2.44 -0.31; Mo(s) 2.00 -4.50 -0.26"}}, "notes": ["Mo(C6H6)2* is taken as it lands from the gas, with no full bond from its Mo to the slab. A form with one may be much lower, and may be the one in which it lands on another face.", "Whatever has over nine atoms other than H is in a wider cell than the rest. Each energy is taken against its own cell's clean slab.", "In rev-vdW-DF2, r²SCAN+rVV10, optB88-vdW, RPBE the top lies below the reactants or the products, so the barrier is only the rise to the higher of those."], "doubts": ["Some of these results are doubtful; see the notes after them."], "notes_on_the_results": {"doubts": ["Mo(C6H6)2(NH3)* has a ring that lies on the slab, and holds its Mo by only one carbon, so it's well on the way to splitting.", "NH3* had the program's warning on its electronic state: density in vacuum.", "The minimum just after the top lies 1.81 eV below the products apart, so the way back from there is that much higher."]}, "run_times": ["a search for a fragment's poses with the learned potential PET-MAD (191 atoms): 2,623 s on 16 vCPUs (Intel Xeon).", "a search for a step's saddles with the learned potential PET-MAD (191 atoms): 3,648 s on 16 vCPUs (Intel Xeon).", "rev-vdW-DF2 search for a saddle and its ends in our DFT code, with the learned potential PET-MAD choosing the steps (191 atoms): 4,762 s on 16 vCPUs (Intel Xeon).", "rev-vdW-DF2 relaxation of a slab in our DFT code (162 atoms): 446 s on 16 vCPUs (Intel Xeon).", "rev-vdW-DF2 single point on a slab in our DFT code, with a search for lower electronic states, 3 runs (162 to 191 atoms): 73 to 807 s each on 16 vCPUs (AMD EPYC, Intel Xeon).", "r²SCAN+rVV10 single point on a slab in our DFT code, with a search for lower electronic states, 2 runs (162 to 191 atoms): 229 to 880 s each on 16 vCPUs (AMD EPYC, Intel Xeon).", "optB88-vdW single point on a slab in our DFT code, with a search for lower electronic states, 2 runs (162 to 191 atoms): 88 to 115 s each on 16 vCPUs (AMD EPYC, Intel Xeon).", "RPBE single point on a slab in our DFT code, with a search for lower electronic states, 2 runs (162 to 191 atoms): 68 to 102 s each on 16 vCPUs (AMD EPYC).", "searches for saddles and their ends with a learned potential, and not DFT (191 atoms): 39 s on one shared H100.", "rev-vdW-DF2 force constants of an adsorbate by finite differences in our DFT code, 5 runs (191 atoms): 1,715 to 6,048 s each on 16 vCPUs (AMD EPYC, Intel Xeon)."]}